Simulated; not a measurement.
{"formula": "CaBPO5", "space_group": "P3_121", "property": "Bader charges", "method": {"name": "r²SCAN, with Bader's analysis of the density", "program": "our DFT code", "known_error": "In our tests on over 100 crystals, our DFT code's and VASP's mean charges of an element differed by 0.01 e in the median, and by about 0.3 e at most, in perchlorates, where our DFT code's match a calculation with all the electrons."}, "notes": ["Sites are numbered by element in the order of the structure's list, and are given only where an element's atoms differ by 0.05 e or more.", "A Bader charge is not an oxidation state: in a salt it's usually smaller, and in an alloy it also counts how the atoms share the space.", "Our own script averages the atoms' charges, and gives any maximum of the density on a bond between two like atoms of a non-metal or metalloid to those atoms.", "The remaining notes are on the crystal's structure and ground state.", "The gap in r²SCAN is typically 20 to 30% too narrow, by our tests."], "values": {"mean_charges_e": {"Ca": 1.7, "B": 2.45, "P": 3.88, "O": -1.6}, "charges_of_unlike_sites_e": {"O1": -1.65, "O2": -1.57, "O3": -1.62}, "mean_basin_volumes_Å3": {"Ca": 12.0, "B": 1.1, "P": 2.8, "O": 13.8}}, "structure": {"cell": {"a": 6.623, "c": 6.723}, "sites": [["Ca", "3a", 0.3982, 0, "1/3"], ["B", "3a", 0.8977, 0, "1/3"], ["P", "3b", 0.4186, 0, "5/6"], ["O", "3b", 0.9521, 0, "5/6"], ["O", "6c", 0.1369, 0.6033, 0.3193], ["O", "6c", 0.158, 0.3503, 0.0402]], "relaxed_in": "r²SCAN", "starting_structure": "a calculated one from the Materials Project"}, "ground_state": {"method": "r²SCAN", "program": "our DFT code", "energy_above_hull_meV_per_atom": 0, "magnetic_order": "none"}, "run_times": {"this_property": ["Our DFT code, r²SCAN single point with Bader charges (24 atoms, 180 k-points): 27 s on 4 vCPUs (AMD EPYC)."]}}